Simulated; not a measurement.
{"step": "RhCl(CO)2* → RhCl(CO)* + CO*", "covered_by": "Zn*, 16 in the cell, or 15.9 a nm²", "face": "Rh(111)", "about": "Part of a network of reactions for the thermal atomic layer deposition of Rh on itself. The slab was cut from the crystal at rev-vdW-DF2's lattice (a = 3.811 Å), and is 6.6 Å thick, with its lowest 50% of atoms held. In rev-vdW-DF2's tests of this slab with Cl, CO and an adatom, a finer k-mesh than the energies' moved an energy of adsorption by up to 0.01 eV (0.6%), a wider cell (where the site was the same) by 0.04 eV (2.1%), and more held layers by 0.06 eV (3.0%), where the percentages are of those energies' mean size. The clean slab has no moment in rev-vdW-DF2, but r²SCAN+rVV10 has a magnetic state that is 3 meV an atom lower, which isn't used.", "method": "Plane-wave PAW DFT in our DFT code. rev-vdW-DF2 made the structures and vibrations, from starts that learned potentials proposed, and r²SCAN+rVV10, optB88-vdW and RPBE are single points on those structures. optB88-vdW is close kin to rev-vdW-DF2, so their agreement shows little. RPBE has no dispersion, so it binds large fragments too weakly, to the slab and to each other. A star marks what is adsorbed. Energies are electronic, with no zero-point energy unless they say so. PET-MAD ran with D3 dispersion. The slab is Rh64, with its lowest 32 atoms held, in a cell of 1.01 nm² by 25 Å, with a dipole correction. Its k-mesh is 2×2 shifted for structures and 3×3 shifted for energies, which are extrapolated from a Gaussian smearing of 0.2 eV. Each energy had a search for lower electronic states. rev-vdW-DF2's also tested for a magnet, and the other methods have spin only where it found one. In a bond or a structure the slab's atoms are marked (s) and the layer's (l), and z is from the slab's highest atom under the layer alone. Atoms count as bonded within 1.22 times the sum of their covalent radii plus 0.1 Å, and hollows of different stacking aren't told apart. Wavenumbers are with the slab held still, so by the reduced mass the stretch of a bond to one of its atoms is too low, by up to about half where that atom is much the lighter. The layer is held still too, so the stretch of a heavy atom's bond to one of its light atoms can be several times too low. The layer serves as the surface. Its atoms stay near their places in the lowest arrangement found in which all touch the slab, and none of the slab's moves by over about 1.8 Å. Each energy is taken against that layer alone. Whatever the equation names is added to the whole layer. Whether such a layer would form, or last at a process's temperature, isn't tested here. Each reactant and product is at its lowest found, in a cell of its own with the whole layer.", "the_layer_alone_in_rev-vdW-DF2": {"copies_by_their_bonds": {"Zn to 3 Rh": 16}, "contacts_of_bonding_length_between_copies": {"Zn–Zn": 48}}, "search": "The learned potential PET-MAD began 18 scans and 40 guesses with the bonds half made, and refined the lowest. DFT tried 3 of its lowest paths, and a lower one may exist. Moves between sites are taken to be faster than the step.", "known_errors": ["Against 15 barriers of small molecules on Ru, Rh, Ir and NiAl, derived from measurements (three are those of functionals that match molecular beams, one of them RPBE), the mean absolute error was 0.41 eV (46% of the mean size) in rev-vdW-DF2, 0.50 (55%) in r²SCAN+rVV10, 0.35 (39%) in optB88-vdW and 0.16 (18%) in RPBE. On average rev-vdW-DF2 put the 7 from the gas 0.56 eV (77%) too low, the 5 splittings on the surface 0.29 eV (31%) too low and the 3 recombinations 0.28 eV (22%) too high. In rev-vdW-DF2, 29 differences between them of over 0.2 eV (0.87 on average) were 58% off, and 86% had the right sign. So rev-vdW-DF2 missed our pass mark (0.2 eV and 25%, with differences under 50% off and 85% right in sign). RPBE met it. Trends between faces are barely tested. No measured case had a halogen, a precursor or a large ligand, or was on Mo or a silicide.", "In all 26 whole reactions that were checked against tabulated enthalpies (of metal halides, carbonyls and RuO₄), all four methods put the way from the gaseous precursor to the film too far uphill, by a mean 1.6 to 1.9 eV a molecule (47% to 57% of the mean size). Their spread doesn't show this error, and how it's shared among the steps is unknown.", "That check is of clean faces. Among spectators only two values were checked, water's binding among O on Ru and CO's barrier to burning among O on Rh (with 0.44 of a layer, against the measured 0.5), and the mean absolute error was 0.18 eV (20% of the mean size) in rev-vdW-DF2, 0.33 (37%) in r²SCAN+rVV10, 0.18 (21%) in optB88-vdW and 0.27 (30%) in RPBE. These are too few for a pass.", "A lower arrangement may exist. A fragment that is no step's reactant has seldom had such a start.", "Of 161 random states and tops on covered faces, a search twice as long from another seed found one lower by over 0.1 eV for 29 (18%), by 1.12 eV at most, and only a higher one for 25. It found one for 1 of the 2 that had none.", "In 14 random cases with no spin in the narrower cells, VASP's r²SCAN+rVV10 gave the saddles' heights over their two ends within 0.008 eV of this program's on average (1.0% of their mean size), and 0.04 eV at worst."], "outcome": "The top is a saddle that was converged on DFT's forces, with a negative curvature along its mode. DFT relaxations from its two sides gave the structures before and after it. Those could stop at 0.05 eV/Å, so either may be a shelf and no true minimum.", "top_above_the_reactants_eV": {"covered": {"rev-vdW-DF2": 0.95, "r²SCAN+rVV10": 0.88, "optB88-vdW": 0.94, "RPBE": 1.05, "range": "0.17 eV, 18% of their mean size (0.07 eV without RPBE)"}, "clean": {"rev-vdW-DF2": 0.29, "r²SCAN+rVV10": 0.31, "optB88-vdW": 0.27, "RPBE": 0.26}}, "top_above_the_free_molecule_eV": {"covered": {"rev-vdW-DF2": -1.23, "r²SCAN+rVV10": -1.66, "optB88-vdW": -1.34, "RPBE": 0.09, "range": "1.75 eV, 162% of their mean size (0.43 eV without RPBE)", "signs": "differ, but only by RPBE's"}, "clean": {"rev-vdW-DF2": -3.29, "r²SCAN+rVV10": -3.82, "optB88-vdW": -3.26, "RPBE": -1.66}}, "rise_of_the_top_from_the_clean_face_eV": {"rev-vdW-DF2": 2.05, "r²SCAN+rVV10": 2.16, "optB88-vdW": 1.92, "RPBE": 1.75, "range": "0.41 eV, 21% of their mean size (0.24 eV without RPBE)", "signs": "agree"}, "rates": {"about": "By transition-state theory, at kT/h over the highest in free energy of the top and the two sides, with no tunnelling, diffusion or count of equivalent paths. Where two fragments meet, a constant is per site, and is to be multiplied by both coverages. The adsorbate's atoms vibrate harmonically on a rigid slab, with imaginary modes and those under 50 cm⁻¹ raised to that, which understates the entropy of what is loosely bound. They leave out the layer's own vibrations and the entropy of its arrangements. The products apart have no energy here, so no rise to them is counted.", "°C": [200, 300, 400], "forward": {"rev-vdW-DF2_zero_point_change_to_the_top_eV": -0.03, "rev-vdW-DF2_prefactor_over_the_top_at_300_°C_per_s": "2.6e+12", "log10_rate_constant_per_s": {"rev-vdW-DF2": [2.6, 4.3, 5.6], "r²SCAN+rVV10": [3.2, 4.9, 6.0], "optB88-vdW": [2.7, 4.4, 5.6], "RPBE": [1.4, 3.4, 4.8], "range": [1.8, 1.5, 1.2], "range_without_RPBE": [0.6, 0.6, 0.4]}}, "from_the_gas": {"about": "Of an ideal gas that is trapped at every collision, and then either leaves or takes this step, on 15 sites a nm².", "collisions_per_site_and_s_at_10_Pa": [5800.0, 5300.0, 4900.0], "log10_chance_per_collision": {"rev-vdW-DF2": [0.0, 0.0, 0.0], "r²SCAN+rVV10": [0.0, 0.0, 0.0], "optB88-vdW": [0.0, 0.0, 0.0], "RPBE": [-5.7, -5.4, -5.1], "range": [5.7, 5.4, 5.1], "range_without_RPBE": [0.0, 0.0, 0.0]}}}, "in_rev-vdW-DF2": {"apart": {"RhCl(CO)2*": "Rh to 3 Zn; Cl to 1 Zn"}, "along_the_path": {"before": {"eV_against_the_top_on_the_structures_mesh": -0.95, "parting_Rh1–C4_Å": 1.9, "bonded": "Rh to 3 Zn; Cl to 1 Zn"}, "top": {"eV_against_the_top_on_the_structures_mesh": 0.0, "parting_Rh1–C4_Å": 2.98, "bonded": "Rh to 3 Zn; C to 1 Zn; Cl to 1 Zn"}, "after": {"eV_against_the_top_on_the_structures_mesh": -0.01, "parting_Rh1–C4_Å": 3.37, "bonded": "Rh to 3 Zn; C to 1 Zn; Cl to 1 Zn"}}, "at_the_top": {"bonds_to_the_slab_Å": {"Rh1–Zn(l)": [2.58, 2.6, 2.63], "C4–Zn(l)": [2.1], "Cl6–Zn(l)": [2.53]}, "own_bonds_Å": {"Rh1–C2": 1.83, "C2–O3": 1.17, "C4–O5": 1.15, "Rh1–Cl6": 2.33}, "bader_charge_e": -0.91, "bader_charges_e": {"Rh1": 0.05, "C2": 0.85, "O3": -1.11, "C4": 0.92, "O5": -1.09, "Cl6": -0.53}, "work_function_eV": {"the_layer_alone": 4.66, "with_it": 4.96}, "wavenumbers_cm-1": "39i 37 50 53 70 97 109 134 138 179 214 253 280 374 431 534 1922 1983", "structure_Å": "Rh1 0.00 0.00 4.18; C2 -1.31 -1.19 4.62; O3 -2.06 -1.90 5.17; C4 -2.52 1.58 4.27; O5 -2.65 1.87 5.37; Cl6 1.82 1.40 4.55; Zn(l) -1.42 -0.87 2.14; Zn(l) 1.27 -0.95 2.15; Zn(l) -0.14 1.53 2.08; Zn(l) -2.86 1.51 2.19; Zn(l) 2.63 1.50 2.16"}}, "doubts": ["Some of these results are doubtful; see the notes after them."], "notes_on_the_results": {"doubts": ["On PET-MAD 38 of 112 starts of RhCl(CO)2* broke up, so it may split as it lands. Its state is only the lowest that stayed whole."]}, "run_times": ["a search for a fragment's layers with the learned potential PET-MAD (84 atoms): 1,088 s on 16 vCPUs (AMD EPYC).", "anneals by molecular dynamics, and relaxations with a learned potential, and not DFT (80 atoms): 96 s on one shared H100.", "relaxations with a learned potential, and not DFT (80 atoms): 1 s on one shared H100.", "rev-vdW-DF2 relaxation of a slab in our DFT code, 2 runs (80 atoms): 43 to 57 s each on 16 vCPUs (AMD EPYC).", "rev-vdW-DF2 single point on a slab in our DFT code, with a search for lower electronic states, 4 runs (80 to 86 atoms): 45 to 1,047 s each on 16 vCPUs (AMD EPYC, Intel Xeon).", "a search for a fragment's poses with the learned potential PET-MAD (86 atoms): 1,614 s on 16 vCPUs (Intel Xeon).", "a search for a step's saddles with the learned potential PET-MAD (86 atoms): 995 s on 16 vCPUs (AMD EPYC).", "rev-vdW-DF2 search for a saddle and its ends in our DFT code, with the learned potential PET-MAD choosing the steps (86 atoms): 1,671 s on 16 vCPUs (Intel Xeon).", "r²SCAN+rVV10 single point on a slab in our DFT code, with a search for lower electronic states, 2 runs (80 to 86 atoms): 224 to 359 s each on 16 vCPUs (AMD EPYC, Intel Xeon).", "optB88-vdW single point on a slab in our DFT code, with a search for lower electronic states, 2 runs (80 to 86 atoms): 72 to 132 s each on 16 vCPUs (AMD EPYC, Intel Xeon).", "RPBE single point on a slab in our DFT code, with a search for lower electronic states, 2 runs (80 to 86 atoms): 35 to 86 s each on 16 vCPUs (AMD EPYC, Intel Xeon).", "rev-vdW-DF2 force constants of an adsorbate by finite differences in our DFT code (86 atoms): 900 s on 16 vCPUs (Intel Xeon)."]}